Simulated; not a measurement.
{"defect": "N in place of O", "place": "2.3 Å into the amorphous Al₂O₃ from interface 1, amorphous InGaZn₄O₇ under amorphous Al₂O₃", "stack": "amorphous Al₂O₃ on amorphous InGaZn₄O₇", "series": ["N on the O site in a stack of amorphous Al₂O₃ on amorphous InGaZn₄O₇, by its depth at interface 1, amorphous InGaZn₄O₇ under amorphous Al₂O₃"], "model": "The clean cell has 273 atoms and is 11.0 × 11.0 Å in the plane. It repeats 14 Å of amorphous InGaZn₄O₇ and 11 Å of amorphous Al₂O₃, with no vacuum. The periodic stack has 14 Å of amorphous InGaZn₄O₇ and 11 Å of amorphous Al₂O₃, with two abrupt interfaces and no hydrogen. Both glasses were melted and quenched together, with walls to keep their cations from mixing, on the learned potential NEP89, and then annealed on the learned potential PET-MAD, while a restraint kept the layers from polarising along the normal. This one was chosen from 10 that r²SCAN relaxed, by their energies, gaps, built-in fields and odd coordinations. r²SCAN aged it by keeping whichever of 490 local disturbances lowered it, and relaxed its atoms and its period at a fixed area. The disorder of so small a cell leaves a built-in field of about 0.6 V/nm in the amorphous Al₂O₃, in r²SCAN. It is one model of many possible local structures.", "method": "Plane-wave PAW DFT in our DFT code, with waves that fade out about a cutoff of 510 eV and end at 561, the one k-point (¼, ¼, ¼) and 0.01 eV of Gaussian smearing. The meta-GGA r²SCAN and the screened hybrid HSE06 each relaxed all the atoms, at a fixed lattice. The learned potential PET-MAD, which knows no charge, relaxed 48 starts near this site and proposed 20 forms. Rough neutral single points, and then the relaxed states' orbitals, suggested which charges could be stable with the Fermi level between about -0.2 and 4.1 eV on HSE06's scale below. No charge past ±4 was tried, nor past ±2 in a cell that differs from the clean one only by an O atom or an added H. This case is an exception, as its search went on to +5. r²SCAN relaxed the likeliest forms, and some that were built by rule, with the charge +5, +4, +3, +2, +1, 0 or −1. In each charge that it held, it also relaxed any new form among the lowest two that another learned potential found from those forms and 32 or more distortions. That search had two rounds, whose starts and forms are counted together, repeats included. The second had more and other distortions, and handed up to twice as many forms to r²SCAN. In the end, in the model of the images, one Gaussian and its dipole were replaced, unless that gave a lower energy, by three Gaussian charges of either sign, at the defect's centre and 4 Å above and below it, which add up to its own and are fitted to the far atoms' potential. The forms were then ranked again. HSE06 relaxed the lowest of them and further starts, with the charge +5, +4, +3, +2, +1, 0 or −1. Each charge's lowest state was then solved again, in every functional, with a free spin and a search for lower electronic states. A charge counts only if it stays at the defect. Its periodic images are removed by this study's own solution of Komsa and Pasquarello's model, with a Gaussian charge and a fitted dipole between layers of calculated permittivity, lined up at the far atoms. As a check, HSE06 relaxed each state again in a cell of twice the area, without that search. A layer's band edges are calculated apart, in the same functional on a k-mesh, and lined up by the potential at its inner atoms. They are the bulk material's, and lack a thin layer's confinement, though a monolayer's are those of the lone sheet. A crystal's have r²SCAN's shift from spin–orbit coupling, which nothing else has, and a glass's lie in the tails of its bands. No energy has vibrations or temperature.", "known_errors": "Against 10 measured levels of dangling bonds at Si and SiC under SiO₂, HSE06 was 0.58 eV off on average (28% of the gap). That failed our check, as it did no better between like cases than predicting no change. On Si its +1/0 levels were on average 0.31 eV too low (28%), and its 0/−1 levels 0.13 eV too high (12%). On SiC those of a C adatom over a second-layer C, which may not be the measured centre, were 2.01 eV too high (62%). Against 46 measured levels of main-group defects in bulk crystals, placed in the middle of such stacks' channels, HSE06 gave a value for 43, and was 0.13 eV off on average (7% of the gap). That missed our marks, but beat predicting no change between like cases. Against 24 measured levels of transition metals placed likewise, HSE06 was 0.18 eV off on average (13% of the gap). That passed our check. Against 9 measured levels in insulators, which are less surely assigned, HSE06 gave a value for 7, and was 0.54 eV off on average (8% of the insulator's calculated gap), mostly too low. That missed our marks, but beat predicting no change between like cases. Against 36 measured valence offsets at insulators, HSE06 was 0.73 eV off on average (36% of their size), mostly too low. That missed our marks, but beat predicting no change between like cases. HSE06's isotropic hyperfine couplings were a median of 22% from 9 measured ones. That missed our marks, but beat predicting no change between like cases. A 4×4 k-mesh moved r²SCAN's formation energies of seven defects by up to 0.03 eV (about 1%) in a stack on Si that is 12 Å wide, and a Si vacancy's by 0.18 eV (about 5%) in one of 11 Å. The search for forms had one round unless the method says two, and it can miss a lower one, above all in a glass. After one round, a harder search put some charge over 0.1 eV lower in r²SCAN in 18 of 70 random defects, by 0.55 eV on average (19% of those formation energies) and up to 1.3. After two, a third round did so in 8 of 50 others, by 0.47 eV on average (23% of those formation energies) and up to 1.0. A state with fewer than two unpaired electrons had our DFT code's light search for lower electronic states, and its standard one lowered none of 180 such states. In 139 defects, VASP's r²SCAN levels on the same structures differed by 0.02 eV on average (0.8% of the first layer's HSE06 gap).", "notes": ["In HSE06 these atoms have left their sites in the clean stack, by up to 3.6 Å: in charge +5, +4, +3 and +2, N274 and O228. The energies and levels of such a charge include that rearrangement.", "In charge −1 the atoms ended in different forms in HSE06 and r²SCAN, so part of their difference is one of structure.", "In HSE06's charge +3 the stack has rebonded well beyond the defect, and an atom over 5 Å away has moved by over 1 Å. Its energy and levels include that rearrangement.", "A cell of twice the area moves HSE06's energy of charge +2 by +0.37 eV, so the values aren't converged to better than that.", "In HSE06's charge +5, +4 and +3 the atoms that have moved or rebonded reach nearly or right across the cell, so that form may need its own periodic images. ", "The defect may have further levels in its own layer's wider gap, since a charge whose orbital lies in the bands of amorphous InGaZn₄O₇ can't be kept on it here.", "A level within about 1 eV of an edge of amorphous Al₂O₃ may be that of a carrier which the glass traps by itself, beside the defect.", "In charge +2 it lies 0.5 Å into the amorphous Al₂O₃ from interface 1, amorphous InGaZn₄O₇ under amorphous Al₂O₃."], "conventions": "Edges, levels and orbitals count from each functional's own valence edge of amorphous InGaZn₄O₇, where that layer comes nearest to the defect. A formation energy has the Fermi level there, and exchanges atoms with N₂ molecules and O₂ molecules. Atoms keep their numbers in the clean stack. The near atoms' places count from the defect's centre, with z across the layers. Each is at its periodic image nearest that, so a bond may cross the cell's edge. An IAO charge is an atom's charge in our DFT code's intrinsic atomic orbitals. A distortion includes any shift of whole layers against each other, which so small a cell can exaggerate.", "the_site_in_the_clean_stack_in_HSE06": {"atoms": [{"atom": "O101", "bonds_angstrom": ["Al 1.777", "Al 1.946", "Al 1.967", "Al 2.245"], "bond_angles_degrees": [71.7, 92.9, 96.4, 123.3, 125.3, 148.4], "iao_charge": -0.89}]}, "band_edges_eV": {"HSE06": {"amorphous InGaZn₄O₇": {"valence": 0.0, "conduction": 2.47}, "amorphous Al₂O₃": {"valence": 0.02, "conduction": 5.46}}, "HISS": {"amorphous InGaZn₄O₇": {"valence": 0.0, "conduction": 3.4}, "amorphous Al₂O₃": {"valence": -0.07, "conduction": 6.44}}, "TASK": {"amorphous InGaZn₄O₇": {"valence": 0.0, "conduction": 2.25}, "amorphous Al₂O₃": {"valence": -0.12, "conduction": 6.0}}, "r²SCAN": {"amorphous InGaZn₄O₇": {"valence": 0.0, "conduction": 1.32}, "amorphous Al₂O₃": {"valence": -0.02, "conduction": 4.35}}}, "lowest held charges as the Fermi level rises through the gap of amorphous InGaZn₄O₇": {"HSE06": ["+5", "+4", "+3", "0", "−1"], "HISS": ["+5", "+4", "+3", "0", "−1"], "TASK": ["+4", "0", "−1"], "r²SCAN": ["+4", "+3", "0", "−1"]}, "charge_transition_levels": [{"charges": "+5/+4", "eV": {"HSE06": 0.23, "HISS": 0.62, "TASK": -0.75, "r²SCAN": -0.78}, "against amorphous InGaZn₄O₇": {"in the gap": ["HSE06", "HISS"], "under the valence edge": ["TASK", "r²SCAN"]}, "in_HSE06": {"both_charges_can_be_the_lowest": true, "mass_weighted_distortion_angstrom_root_u": 7.6, "note": "The two charges differ in their bonds, so the distortion and any relaxation energy include that rebonding, which may have a barrier.", "from the edges of amorphous InGaZn₄O₇, eV": {"over_valence": 0.23, "under_conduction": 2.24}, "from the edges of amorphous Al₂O₃, eV": {"over_valence": 0.21, "under_conduction": 5.23}, "at the fixed atoms of charge +5": {"vertical_level_eV": 2.01, "relaxation_energy_eV": 1.77}}}, {"charges": "+4/+3", "eV": {"HSE06": 1.51, "HISS": 2.09, "TASK": 0.72, "r²SCAN": 0.67}, "against amorphous InGaZn₄O₇": {"in the gap": ["HSE06", "HISS", "TASK", "r²SCAN"]}, "in_HSE06": {"both_charges_can_be_the_lowest": true, "mass_weighted_distortion_angstrom_root_u": 10.3, "note": "The two charges differ in their bonds, so the distortion and any relaxation energy include that rebonding, which may have a barrier.", "from the edges of amorphous InGaZn₄O₇, eV": {"over_valence": 1.51, "under_conduction": 0.96}, "from the edges of amorphous Al₂O₃, eV": {"over_valence": 1.49, "under_conduction": 3.95}}}, {"charges": "+3/+2", "eV": {"HSE06": 2.1, "HISS": 2.62, "TASK": 0.86, "r²SCAN": 1.08}, "against amorphous InGaZn₄O₇": {"in the gap": ["HSE06", "HISS", "TASK", "r²SCAN"]}, "in_HSE06": {"both_charges_can_be_the_lowest": false, "mass_weighted_distortion_angstrom_root_u": 26.6, "note": "The two charges differ in their bonds, so the distortion and any relaxation energy include that rebonding, which may have a barrier.", "from the edges of amorphous InGaZn₄O₇, eV": {"over_valence": 2.1, "under_conduction": 0.38}, "from the edges of amorphous Al₂O₃, eV": {"over_valence": 2.07, "under_conduction": 3.36}, "at the fixed atoms of charge +2": {"vertical_level_eV": -0.59, "relaxation_energy_eV": 2.68}}}, {"charges": "+3/0", "eV": {"HSE06": 1.77, "HISS": 2.29, "TASK": 0.71, "r²SCAN": 0.79}, "against amorphous InGaZn₄O₇": {"in the gap": ["HSE06", "HISS", "TASK", "r²SCAN"]}, "in_HSE06": {"both_charges_can_be_the_lowest": true, "mass_weighted_distortion_angstrom_root_u": 25.0, "note": "The two charges differ in their bonds, so the distortion and any relaxation energy include that rebonding, which may have a barrier.", "from the edges of amorphous InGaZn₄O₇, eV": {"over_valence": 1.77, "under_conduction": 0.71}, "from the edges of amorphous Al₂O₃, eV": {"over_valence": 1.75, "under_conduction": 3.69}}}, {"charges": "+2/+1", "eV": {"HSE06": 1.51, "HISS": 2.12, "TASK": 0.59, "r²SCAN": 0.63}, "against amorphous InGaZn₄O₇": {"in the gap": ["HSE06", "HISS", "TASK", "r²SCAN"]}, "in_HSE06": {"both_charges_can_be_the_lowest": false, "mass_weighted_distortion_angstrom_root_u": 12.2, "note": "The two charges differ in their bonds, so the distortion and any relaxation energy include that rebonding, which may have a barrier.", "from the edges of amorphous InGaZn₄O₇, eV": {"over_valence": 1.51, "under_conduction": 0.96}, "from the edges of amorphous Al₂O₃, eV": {"over_valence": 1.49, "under_conduction": 3.95}, "at the fixed atoms of charge +1": {"vertical_level_eV": -0.42, "relaxation_energy_eV": 1.93}, "eV in a cell of twice the area": 1.13}}, {"charges": "+1/0", "eV": {"HSE06": 1.69, "HISS": 2.12, "TASK": 0.67, "r²SCAN": 0.67}, "against amorphous InGaZn₄O₇": {"in the gap": ["HSE06", "HISS", "TASK", "r²SCAN"]}, "in_HSE06": {"both_charges_can_be_the_lowest": false, "mass_weighted_distortion_angstrom_root_u": 11.2, "note": "The two charges differ in their bonds, so the distortion and any relaxation energy include that rebonding, which may have a barrier.", "from the edges of amorphous InGaZn₄O₇, eV": {"over_valence": 1.69, "under_conduction": 0.78}, "from the edges of amorphous Al₂O₃, eV": {"over_valence": 1.67, "under_conduction": 3.77}, "at the fixed atoms of charge 0": {"vertical_level_eV": -0.22, "relaxation_energy_eV": 1.92}, "eV in a cell of twice the area": 1.66}}, {"charges": "0/−1", "eV": {"HSE06": 1.98, "HISS": 2.41, "TASK": 1.54, "r²SCAN": 1.29}, "against amorphous InGaZn₄O₇": {"in the gap": ["HSE06", "HISS", "TASK", "r²SCAN"]}, "in_HSE06": {"both_charges_can_be_the_lowest": true, "mass_weighted_distortion_angstrom_root_u": 14.6, "note": "The two charges differ in their bonds, so the distortion and any relaxation energy include that rebonding, which may have a barrier.", "from the edges of amorphous InGaZn₄O₇, eV": {"over_valence": 1.98, "under_conduction": 0.49}, "from the edges of amorphous Al₂O₃, eV": {"over_valence": 1.96, "under_conduction": 3.48}, "eV in a cell of twice the area": 2.02}}], "U = E(q+1) + E(q−1) − 2E(q), in eV, by q": {"+4": {"HSE06": 1.28, "HISS": 1.48, "TASK": 1.47, "r²SCAN": 1.45}, "+3": {"HSE06": 0.58, "HISS": 0.53, "TASK": 0.14, "r²SCAN": 0.41}, "+2": {"HSE06": -0.58, "HISS": -0.49, "TASK": -0.28, "r²SCAN": -0.45}, "+1": {"HSE06": 0.18, "HISS": 0.0, "TASK": 0.09, "r²SCAN": 0.04}, "0": {"HSE06": 0.29, "HISS": 0.28, "TASK": 0.87, "r²SCAN": 0.62}}, "charge_states": [{"charge": "+5", "formation_energy_eV": {"HSE06": -1.54, "HISS": -3.99, "r²SCAN": 3.18}, "in_HSE06": {"net_spin_moment_mu_B": 0, "atoms": [{"atom": "N274", "bonds_angstrom": {"O228": 1.216, "O257": 1.24, "Al149": 2.15}, "bond_angles_degrees": [117.3, 119.8, 122.6], "iao_charge": 0.4}, {"atom": "Ga3", "bonds_angstrom": {"O259": 1.83, "O102": 1.834, "O88": 1.874, "O140": 1.888}, "bond_angles_degrees": [88.3, 95.6, 103.2, 113.4, 115.6, 136.8], "iao_charge": 0.98, "iao_charge_in_the_clean_stack": 0.97}, {"atom": "O77", "bonds_angstrom": {"Ga9": 1.843, "Ga4": 1.848, "Zn38": 2.07}, "bond_angles_degrees": [102.2, 112.9, 124.7], "iao_charge": -0.88, "iao_charge_in_the_clean_stack": -0.79}, {"atom": "Ga9", "bonds_angstrom": {"O258": 1.786, "O247": 1.8, "O77": 1.843, "O237": 1.93}, "bond_angles_degrees": [95.6, 104.6, 109.8, 112.0, 115.7, 119.2], "iao_charge": 1.06, "iao_charge_in_the_clean_stack": 1.06}, {"atom": "O104", "bonds_angstrom": {"Al186": 1.714, "Zn38": 1.885, "Zn24": 2.134}, "bond_angles_degrees": [92.8, 116.4, 138.8], "iao_charge": -1.13, "iao_charge_in_the_clean_stack": -1.06}, {"atom": "In15", "bonds_angstrom": {"O121": 2.07, "O197": 2.072, "O202": 2.072, "O237": 2.074}, "bond_angles_degrees": [84.6, 92.4, 108.1, 108.3, 116.2, 132.5], "iao_charge": 1.21, "iao_charge_in_the_clean_stack": 1.19}, {"atom": "O143", "bonds_angstrom": {"Ga5": 1.868, "Zn53": 1.993, "Zn34": 2.002}, "bond_angles_degrees": [95.1, 103.4, 119.2], "iao_charge": -1.07, "iao_charge_in_the_clean_stack": -1.0}, {"atom": "Zn24", "bonds_angstrom": {"O203": 1.921, "O247": 1.977, "O237": 2.073, "O104": 2.134, "O273": 2.191}, "iao_charge": 1.55, "iao_charge_in_the_clean_stack": 1.56}], "new_bonds_angstrom": {"Ga4–O114": 2.18, "Zn34–O143": 2.0, "Zn38–O77": 2.07, "O87–Al192": 1.78, "Al148–O209": 2.02, "Al148–O211": 2.09, "Al149–O229": 1.88, "Al149–N274": 2.15, "Al161–O218": 1.83, "Al180–O228": 2.2, "Al181–O246": 2.22, "Al188–O211": 2.29, "Al193–O236": 2.03, "Al194–O228": 2.16, "O228–N274": 1.22, "O257–N274": 1.24}, "broken_bonds_angstrom": {"Ga3–O77": 2.59, "Ga9–O104": 2.84, "In15–O143": 2.69, "Zn24–O255": 3.04, "Zn34–O222": 2.79, "Zn38–O269": 3.59, "Zn41–O208": 2.61, "Al144–O228": 4.57, "Al147–O218": 2.51, "Al149–O228": 2.95, "Al149–O257": 3.01, "Al151–O209": 3.19, "Al159–O229": 2.88, "Al161–O257": 2.44, "Al168–O228": 4.0}, "largest_move_of_a_host_atom_angstrom": {"within 5 Å": 2.63, "beyond": 0.94}, "localised_orbitals": [{"eV": 1.15, "spin": "both", "filling": 0.0, "share_on_the_near_atoms": 0.97, "largest_shares": {"N274": 0.46, "O228": 0.24, "O257": 0.2}}], "included_correction_for_periodic_images_eV": 2.55, "near_atoms_angstrom": {"O261": [-2.13, -0.2, 0.36], "O216": [1.52, -0.86, 1.38], "Al192": [-1.81, 1.31, -0.44], "O269": [-0.76, 1.21, -1.79], "Al144": [1.63, -1.64, -0.2], "O255": [1.59, -0.7, -1.67], "Al186": [-1.63, -1.83, -0.21], "O273": [0.08, -2.51, -0.09], "Al146": [0.71, 0.58, -2.53], "O262": [0.77, 1.6, 2.31], "Al149": [2.17, 0.67, 1.89], "O104": [-1.65, -1.68, -1.91], "O234": [-1.55, 2.54, 0.8], "O257": [1.26, 2.85, 0.02], "N274": [2.27, 2.22, 0.4], "Al161": [-0.25, 2.96, 1.93], "Zn24": [-0.13, -3.16, -2.17], "O228": [3.34, 2.59, -0.02], "Zn34": [2.73, -2.05, -2.72], "Zn38": [-3.29, -1.17, -2.69], "O203": [1.73, -3.61, -2.03], "O247": [-1.6, -4.41, -1.76], "O237": [-0.84, -3.19, -4.12], "O102": [-2.91, -0.92, -4.59], "O143": [2.34, -2.32, -4.67], "Ga9": [-2.39, -4.02, -3.33], "Zn53": [2.07, -0.47, -5.35], "O77": [-3.96, -3.06, -3.21], "In15": [0.47, -4.08, -5.46], "Ga4": [-5.45, -3.59, -2.24], "O197": [1.73, -5.33, -4.39], "Ga3": [-4.02, -2.0, -5.57], "Ga5": [3.95, -3.2, -5.04], "O258": [-2.83, -5.49, -4.25], "O259": [5.22, -1.86, -5.08], "O202": [-0.4, 5.16, -6.12], "O88": [-3.58, -1.25, -7.23], "O121": [1.09, -3.57, -7.36], "O140": [-3.92, -3.7, -6.37]}}}, {"charge": "+4", "formation_energy_eV": {"HSE06": -1.31, "HISS": -3.37, "r²SCAN": 2.41}, "in_HSE06": {"net_spin_moment_mu_B": 1, "atoms": [{"atom": "N274", "bonds_angstrom": {"O228": 1.3, "O257": 1.351, "Al180": 2.218}, "bond_angles_degrees": [112.7, 117.1, 126.2], "iao_charge": 0.14}, {"atom": "Ga3", "bonds_angstrom": {"O259": 1.828, "O102": 1.83, "O88": 1.88, "O140": 1.891}, "bond_angles_degrees": [87.9, 95.9, 103.2, 113.4, 115.1, 137.1], "iao_charge": 0.97, "iao_charge_in_the_clean_stack": 0.97}, {"atom": "O77", "bonds_angstrom": {"Ga9": 1.842, "Ga4": 1.857, "Zn38": 2.075}, "bond_angles_degrees": [101.6, 114.1, 123.7], "iao_charge": -0.88, "iao_charge_in_the_clean_stack": -0.79}, {"atom": "Ga9", "bonds_angstrom": {"O258": 1.784, "O247": 1.794, "O77": 1.842, "O237": 1.932}, "bond_angles_degrees": [96.2, 104.5, 108.4, 113.0, 114.7, 120.2], "iao_charge": 1.06, "iao_charge_in_the_clean_stack": 1.06}, {"atom": "O104", "bonds_angstrom": {"Al186": 1.713, "Zn38": 1.892, "Zn24": 2.145}, "bond_angles_degrees": [91.6, 116.4, 139.0], "iao_charge": -1.13, "iao_charge_in_the_clean_stack": -1.06}, {"atom": "In15", "bonds_angstrom": {"O197": 2.063, "O237": 2.071, "O202": 2.075, "O121": 2.08}, "bond_angles_degrees": [84.6, 91.5, 108.4, 109.3, 113.7, 133.9], "iao_charge": 1.21, "iao_charge_in_the_clean_stack": 1.19}, {"atom": "O143", "bonds_angstrom": {"Ga5": 1.867, "Zn53": 1.982, "Zn34": 2.018}, "bond_angles_degrees": [94.4, 103.2, 119.7], "iao_charge": -1.07, "iao_charge_in_the_clean_stack": -1.0}, {"atom": "Zn24", "bonds_angstrom": {"O203": 1.908, "O247": 1.976, "O237": 2.089, "O104": 2.145, "O273": 2.192}, "iao_charge": 1.55, "iao_charge_in_the_clean_stack": 1.56}], "new_bonds_angstrom": {"Ga4–O114": 2.14, "Zn34–O143": 2.02, "Zn38–O77": 2.08, "O87–Al192": 1.79, "Al148–O209": 1.97, "Al149–O229": 1.96, "Al161–O218": 2.08, "Al170–O198": 2.25, "Al180–N274": 2.22, "Al193–O236": 2.06, "Al194–O228": 2.04, "O228–N274": 1.3, "O257–N274": 1.35}, "broken_bonds_angstrom": {"Ga3–O77": 2.6, "Ga9–O104": 2.84, "In15–O143": 2.68, "Zn24–O255": 3.05, "Zn34–O222": 2.8, "Zn38–O269": 3.57, "Zn41–O208": 2.64, "Al144–O228": 3.76, "Al149–O257": 3.25, "Al151–O209": 3.24, "Al159–O229": 2.76, "Al168–O228": 3.61}, "largest_move_of_a_host_atom_angstrom": {"within 5 Å": 2.04, "beyond": 0.97}, "hirshfeld_spins": {"N274": 0.55, "O228": 0.21, "O257": 0.13}, "hyperfine_couplings_MHz": [{"atom": "N274", "isotope": "N-14", "isotropic": 45.4, "principal_values": [5.5, 7.1, 123.6]}, {"atom": "O228", "isotope": "O-17", "isotropic": -21.8, "principal_values": [-97.9, 15.1, 17.4]}, {"atom": "O257", "isotope": "O-17", "isotropic": -14.1, "principal_values": [-58.9, 6.7, 9.9]}, {"atom": "Al163", "isotope": "Al-27", "isotropic": 10.8, "principal_values": [8.8, 10.0, 13.7]}], "localised_orbitals": [{"eV": -0.5, "spin": "up", "filling": 1.0, "share_on_the_near_atoms": 0.94, "largest_shares": {"N274": 0.44, "O228": 0.25, "O257": 0.16}}, {"eV": 3.08, "spin": "down", "filling": 0.0, "share_on_the_near_atoms": 0.9, "largest_shares": {"N274": 0.5, "O228": 0.18, "O257": 0.11}}], "included_correction_for_periodic_images_eV": 1.31, "near_atoms_angstrom": {"O261": [-2.11, -0.17, 0.36], "O216": [1.58, -0.81, 1.39], "Al192": [-1.8, 1.33, -0.47], "Al144": [1.65, -1.58, -0.18], "O269": [-0.81, 1.2, -1.86], "Al186": [-1.59, -1.79, -0.22], "O255": [1.58, -0.69, -1.7], "O273": [0.11, -2.47, -0.09], "Al146": [0.69, 0.6, -2.53], "O262": [0.93, 1.65, 2.23], "O104": [-1.66, -1.66, -1.92], "O234": [-1.45, 2.56, 0.76], "Al149": [2.33, 0.71, 1.87], "Al161": [0.0, 3.01, 1.71], "O257": [1.31, 3.21, 0.06], "O228": [2.99, 1.86, 0.53], "Zn24": [-0.15, -3.17, -2.16], "N274": [2.65, 3.04, 0.11], "Zn34": [2.71, -2.07, -2.72], "Zn38": [-3.33, -1.18, -2.67], "O203": [1.7, -3.63, -2.08], "O247": [-1.65, -4.39, -1.75], "O237": [-0.87, -3.18, -4.12], "O102": [-2.94, -0.92, -4.57], "O143": [2.32, -2.32, -4.69], "Zn53": [2.04, -0.47, -5.34], "Ga9": [-2.42, -4.01, -3.32], "O77": [-4.0, -3.08, -3.19], "Al180": [4.16, 4.16, -1.07], "In15": [0.43, -4.06, -5.47], "Ga4": [-5.47, -3.66, -2.22], "Ga5": [3.93, -3.2, -5.04], "O197": [1.73, -5.3, -4.47], "Ga3": [-4.04, -2.0, -5.56], "O258": [-2.83, -5.47, -4.26], "O259": [5.2, -1.85, -5.09], "O202": [-0.42, 5.18, -6.15], "O88": [-3.59, -1.26, -7.22], "O121": [1.07, -3.56, -7.39], "O140": [-3.96, -3.7, -6.37]}}, "higher_forms_without_the_electronic_search": {"HSE06": [{"eV_higher": 0.04, "net_spin_moment_mu_B": 1, "new_bonds_angstrom": {"Ga4–O114": 2.15, "Zn34–O143": 2.02, "Zn38–O77": 2.08, "O87–Al192": 1.78, "Al148–O209": 2.01, "Al148–O211": 2.04, "Al149–O229": 1.98, "Al149–N274": 1.98, "Al161–O218": 1.92, "Al180–O228": 2.03, "Al181–O246": 2.16, "Al188–O211": 2.13, "Al193–O236": 2.03, "Al194–O228": 2.01, "O228–N274": 1.3, "O257–N274": 1.33}, "broken_bonds_angstrom": {"Ga3–O77": 2.55, "Ga9–O104": 2.79, "In15–O143": 2.65, "Zn24–O255": 3.0, "Zn34–O222": 2.76, "Zn38–O269": 3.58, "Zn41–O208": 2.61, "Al144–O228": 4.67, "Al147–O218": 2.47, "Al149–O228": 2.88, "Al149–O257": 2.91, "Al151–O209": 3.18, "Al159–O229": 2.87, "Al168–O228": 4.08}}], "r²SCAN": [{"eV_higher": 0.12, "net_spin_moment_mu_B": 1, "new_bonds_angstrom": {"Ga4–O114": 2.17, "Zn34–O143": 2.04, "Zn38–O77": 2.1, "O87–Al192": 1.78, "Al148–O209": 2.02, "Al148–O211": 2.04, "Al149–O229": 1.99, "Al149–N274": 1.99, "Al161–O218": 1.95, "Al180–O228": 2.02, "Al181–O246": 2.13, "Al188–O211": 2.14, "Al193–O236": 2.04, "Al194–O228": 2.01, "O228–N274": 1.31, "O257–N274": 1.36}, "broken_bonds_angstrom": {"Ga3–O77": 2.45, "Ga9–O104": 2.8, "In15–O143": 2.54, "Zn24–O255": 2.97, "Zn34–O222": 2.77, "Zn38–O269": 3.53, "Al144–O228": 4.67, "Al147–O218": 2.41, "Al149–O228": 2.9, "Al149–O257": 2.93, "Al151–O209": 3.19, "Al159–O229": 2.87, "Al168–O228": 4.08}}, {"eV_higher": 0.77, "net_spin_moment_mu_B": 1, "new_bonds_angstrom": {"Ga4–O114": 2.17, "Zn34–O143": 2.01, "Zn38–O77": 2.1, "O87–Al192": 1.79, "Al148–O209": 1.99, "Al149–O229": 2.0, "Al161–O218": 1.95, "Al161–N274": 2.12, "Al193–O236": 2.05, "O228–N274": 1.34, "O257–N274": 1.34}, "broken_bonds_angstrom": {"Ga3–O77": 2.48, "Ga9–O104": 2.78, "In15–O143": 2.75, "Zn24–O255": 3.05, "Zn34–O222": 2.79, "Zn38–O269": 3.5, "Zn41–O208": 2.59, "Al144–O228": 3.41, "Al147–O218": 2.44, "Al149–O257": 3.74, "Al151–O209": 3.3, "Al159–O229": 2.76, "Al161–O257": 3.04, "Al168–O228": 3.7}}, {"eV_higher": 0.86, "net_spin_moment_mu_B": 1, "new_bonds_angstrom": {"Ga4–O114": 2.23, "Zn34–O143": 2.07, "Zn38–O77": 2.11, "O87–Al192": 1.81, "Al148–O209": 2.04, "Al149–O229": 2.03, "Al161–O218": 2.27, "Al176–O236": 2.08, "O228–N274": 1.33, "O257–N274": 1.43}, "broken_bonds_angstrom": {"Ga3–O77": 2.5, "Ga9–O104": 2.8, "Zn24–O255": 2.68, "Zn34–O222": 2.72, "Zn38–O269": 3.33, "Al149–O257": 3.18, "Al151–O209": 3.27, "Al168–O228": 3.15}}]}}, {"charge": "+3", "formation_energy_eV": {"HSE06": 0.2, "HISS": -1.28, "r²SCAN": 3.08}, "in_HSE06": {"net_spin_moment_mu_B": 0, "atoms": [{"atom": "N274", "bonds_angstrom": {"O228": 1.416, "O257": 1.458, "Al149": 1.876}, "bond_angles_degrees": [104.9, 105.6, 107.6], "iao_charge": -0.2}, {"atom": "Ga3", "bonds_angstrom": {"O259": 1.829, "O102": 1.837, "O88": 1.884, "O140": 1.896}, "bond_angles_degrees": [87.2, 94.3, 103.6, 113.5, 115.3, 136.4], "iao_charge": 0.97, "iao_charge_in_the_clean_stack": 0.97}, {"atom": "O77", "bonds_angstrom": {"Ga9": 1.85, "Ga4": 1.872, "Zn38": 2.099}, "bond_angles_degrees": [100.3, 112.3, 122.3], "iao_charge": -0.88, "iao_charge_in_the_clean_stack": -0.79}, {"atom": "Ga9", "bonds_angstrom": {"O258": 1.787, "O247": 1.791, "O77": 1.85, "O237": 1.938}, "bond_angles_degrees": [95.8, 102.2, 109.0, 111.3, 118.7, 120.0], "iao_charge": 1.06, "iao_charge_in_the_clean_stack": 1.06}, {"atom": "O104", "bonds_angstrom": {"Al186": 1.713, "Zn38": 1.877, "Zn24": 2.145}, "bond_angles_degrees": [93.1, 115.9, 141.5], "iao_charge": -1.12, "iao_charge_in_the_clean_stack": -1.06}, {"atom": "In15", "bonds_angstrom": {"O197": 2.064, "O237": 2.079, "O202": 2.08, "O121": 2.094}, "bond_angles_degrees": [84.6, 90.2, 106.1, 111.0, 117.1, 130.4], "iao_charge": 1.2, "iao_charge_in_the_clean_stack": 1.19}, {"atom": "O143", "bonds_angstrom": {"Ga5": 1.876, "Zn53": 2.003, "Zn34": 2.043}, "bond_angles_degrees": [92.3, 102.6, 119.4], "iao_charge": -1.06, "iao_charge_in_the_clean_stack": -1.0}, {"atom": "Zn24", "bonds_angstrom": {"O203": 1.918, "O247": 1.96, "O237": 2.1, "O104": 2.145, "O273": 2.189}, "iao_charge": 1.55, "iao_charge_in_the_clean_stack": 1.56}], "new_bonds_angstrom": {"Ga4–O114": 2.15, "Zn34–O143": 2.04, "Zn38–O77": 2.1, "O87–Al192": 1.78, "Al148–O209": 2.07, "Al148–O211": 2.0, "Al149–N274": 1.88, "Al161–O218": 1.95, "Al180–O228": 1.91, "Al181–O246": 2.06, "Al188–O211": 2.06, "Al193–O236": 2.01, "Al194–O228": 1.93, "O228–N274": 1.42, "O257–N274": 1.46}, "broken_bonds_angstrom": {"Ga3–O77": 2.49, "Ga9–O104": 2.77, "In15–O143": 2.53, "Zn24–O255": 2.97, "Zn34–O222": 2.75, "Zn38–O269": 3.55, "Al144–O228": 4.82, "Al147–O218": 2.55, "Al149–O228": 2.64, "Al149–O257": 2.66, "Al151–O209": 3.08, "Al168–O228": 4.24, "Al176–O229": 2.54}, "largest_move_of_a_host_atom_angstrom": {"within 5 Å": 2.88, "beyond": 1.04}, "localised_orbitals": [{"eV": 0.27, "spin": "both", "filling": 1.0, "share_on_the_near_atoms": 0.94, "largest_shares": {"N274": 0.48, "O228": 0.2, "O257": 0.11}}], "included_correction_for_periodic_images_eV": 0.79, "near_atoms_angstrom": {"O216": [1.55, -0.8, 1.36], "O261": [-2.18, -0.23, 0.35], "Al144": [1.6, -1.63, -0.21], "Al192": [-1.85, 1.3, -0.43], "O269": [-0.84, 1.13, -1.82], "O255": [1.52, -0.78, -1.74], "Al186": [-1.67, -1.85, -0.21], "O273": [0.06, -2.51, -0.09], "Al146": [0.63, 0.53, -2.56], "Al149": [2.17, 0.85, 1.44], "O262": [0.94, 1.6, 2.36], "O234": [-1.54, 2.5, 0.82], "N274": [2.28, 2.05, 0.01], "O104": [-1.72, -1.76, -1.92], "O257": [1.15, 2.96, 0.19], "Al161": [-0.03, 2.98, 1.77], "Zn24": [-0.15, -3.2, -2.16], "Zn34": [2.69, -2.18, -2.71], "O228": [3.46, 2.8, 0.22], "Zn38": [-3.36, -1.23, -2.66], "O203": [1.69, -3.72, -2.03], "O247": [-1.61, -4.46, -1.78], "O237": [-0.86, -3.21, -4.14], "O102": [-2.97, -0.95, -4.56], "Zn53": [2.01, -0.54, -5.32], "O143": [2.26, -2.42, -4.69], "Ga9": [-2.42, -4.04, -3.32], "O77": [-4.03, -3.13, -3.26], "In15": [0.51, -4.1, -5.42], "Ga4": [-5.48, -3.73, -2.25], "Ga5": [3.89, -3.29, -5.02], "Ga3": [-4.1, -2.05, -5.51], "O197": [1.74, -5.4, -4.39], "O259": [5.13, -1.91, -5.08], "O258": [-2.85, -5.5, -4.26], "O202": [-0.41, 5.17, -6.12], "O88": [-3.67, -1.28, -7.18], "O121": [1.07, -3.59, -7.37], "O140": [-3.97, -3.74, -6.36]}}, "higher_forms_without_the_electronic_search": {"r²SCAN": [{"eV_higher": 0.23, "net_spin_moment_mu_B": 0, "new_bonds_angstrom": {"Ga4–O114": 2.1, "Zn34–O143": 2.06, "Zn38–O77": 2.1, "O87–Al192": 1.79, "Al148–O209": 1.97, "Al149–O229": 2.0, "Al170–O198": 2.22, "Al180–N274": 2.07, "Al188–O211": 2.22, "Al193–O236": 2.05, "Al194–O228": 1.95, "O228–N274": 1.43, "O257–N274": 1.47}, "broken_bonds_angstrom": {"Ga3–O77": 2.49, "Ga9–O104": 2.83, "In15–O143": 2.58, "Zn24–O255": 3.04, "Zn34–O222": 2.8, "Zn38–O269": 3.51, "Al144–O228": 3.78, "Al149–O257": 3.26, "Al151–O209": 3.26, "Al159–O229": 2.8, "Al168–O228": 3.63}}, {"eV_higher": 0.35, "net_spin_moment_mu_B": 0, "new_bonds_angstrom": {"Ga4–O114": 2.19, "Zn34–O143": 2.12, "Zn38–O77": 2.12, "O87–Al192": 1.8, "Al148–O209": 2.05, "Al149–N274": 1.95, "Al161–O218": 2.12, "O228–N274": 1.59, "O257–N274": 1.44}, "broken_bonds_angstrom": {"Ga3–O77": 2.45, "Ga9–O104": 2.74, "Zn24–O255": 2.41, "Zn34–O222": 2.64, "Zn38–O269": 3.47, "Al149–O257": 2.73, "Al151–O209": 3.19, "Al168–O228": 3.36}}, {"eV_higher": 0.8, "net_spin_moment_mu_B": 2, "new_bonds_angstrom": {"Ga4–O114": 2.26, "Zn34–O143": 2.2, "O87–Al164": 2.13, "O137–Al161": 1.87, "Al146–N274": 1.94, "Al160–O199": 2.22, "Al176–O236": 2.19, "Al192–O228": 1.84, "Al192–O262": 1.83, "O269–N274": 1.24}, "broken_bonds_angstrom": {"Ga9–O104": 2.89, "Zn24–O255": 2.41, "Zn34–O222": 2.61, "Zn38–O269": 2.62, "Zn45–O118": 2.6, "Al146–O269": 2.87, "Al147–O229": 2.54, "Al149–O257": 3.26, "Al161–O262": 2.78, "Al168–O228": 3.97, "Al192–O269": 3.15}}, {"eV_higher": 0.87, "net_spin_moment_mu_B": 0, "new_bonds_angstrom": {"Ga4–O114": 2.26, "Zn34–O143": 2.08, "Zn38–O77": 2.13, "O87–Al192": 1.84, "Al146–N274": 2.11, "Al148–O209": 2.1, "Al176–O236": 2.15, "O228–N274": 1.47, "O257–N274": 1.5}, "broken_bonds_angstrom": {"Ga3–O77": 2.5, "Ga9–O104": 2.76, "Zn24–O255": 2.44, "Zn34–O222": 2.72, "Zn38–O269": 3.26, "Al149–O257": 3.01, "Al151–O209": 3.22, "Al168–O228": 3.04}}, {"eV_higher": 0.9, "net_spin_moment_mu_B": 0, "new_bonds_angstrom": {"Zn34–O143": 2.08, "Zn38–O77": 2.19, "O87–Al192": 1.89, "Al146–N274": 2.1, "Al176–O236": 2.16, "O228–N274": 1.46, "O257–N274": 1.51}, "broken_bonds_angstrom": {"Ga3–O77": 2.4, "Ga9–O104": 2.82, "Zn34–O222": 2.73, "Zn38–O269": 3.13, "Al149–O257": 2.97, "Al168–O228": 3.05}}, {"eV_higher": 1.73, "net_spin_moment_mu_B": 0, "new_bonds_angstrom": {"Zn34–O143": 2.08, "Zn38–O77": 2.17, "Al149–N274": 1.95, "Al176–O236": 2.16, "Al192–N274": 2.05, "O216–N274": 1.44, "O262–N274": 1.5}, "broken_bonds_angstrom": {"Ga3–O77": 2.38, "Ga9–O104": 2.63, "Zn34–O222": 2.76, "Zn38–O269": 3.41, "Al149–O216": 2.37}}]}}, {"charge": "+2", "formation_energy_eV": {"HSE06": 2.3, "HISS": 1.34, "r²SCAN": 4.15}, "in_HSE06": {"net_spin_moment_mu_B": 1, "atoms": [{"atom": "N274", "bonds_angstrom": {"O269": 1.325, "Al192": 1.864, "Al146": 1.872}, "bond_angles_degrees": [118.4, 119.8, 121.9], "iao_charge": -0.41}, {"atom": "O269", "bonds_angstrom": {"N274": 1.325, "Zn48": 2.031, "Zn38": 2.157}, "bond_angles_degrees": [98.2, 111.9, 147.3], "iao_charge": -0.63, "iao_charge_in_the_clean_stack": -1.08}, {"atom": "Ga9", "bonds_angstrom": {"O247": 1.793, "O258": 1.816, "O77": 1.842, "O237": 1.933}, "bond_angles_degrees": [95.9, 97.4, 105.0, 105.5, 122.8, 127.6], "iao_charge": 1.06, "iao_charge_in_the_clean_stack": 1.06}, {"atom": "O104", "bonds_angstrom": {"Al186": 1.711, "Zn38": 1.861, "Zn24": 2.226}, "bond_angles_degrees": [90.9, 113.6, 153.9], "iao_charge": -1.09, "iao_charge_in_the_clean_stack": -1.06}, {"atom": "Zn24", "bonds_angstrom": {"O203": 1.91, "O247": 2.004, "O237": 2.13, "O273": 2.163, "O104": 2.226}, "iao_charge": 1.56, "iao_charge_in_the_clean_stack": 1.56}, {"atom": "O255", "bonds_angstrom": {"Al146": 1.75, "Al144": 1.872, "Zn34": 1.921}, "bond_angles_degrees": [104.8, 122.5, 130.4], "iao_charge": -1.04, "iao_charge_in_the_clean_stack": -1.07}, {"atom": "Zn34", "bonds_angstrom": {"O255": 1.921, "O203": 1.957, "O215": 2.07, "O143": 2.177}, "bond_angles_degrees": [93.8, 96.0, 104.0, 110.3, 119.3, 128.6], "iao_charge": 1.53, "iao_charge_in_the_clean_stack": 1.54}, {"atom": "O222", "bonds_angstrom": {"Al162": 1.848, "Al168": 1.852, "Al144": 1.859}, "bond_angles_degrees": [118.6, 119.0, 120.1], "iao_charge": -0.89, "iao_charge_in_the_clean_stack": -0.95}], "new_bonds_angstrom": {"Zn34–O143": 2.18, "O87–Al164": 2.18, "Al146–N274": 1.87, "Al176–O236": 2.19, "Al192–O228": 1.78, "Al192–N274": 1.86, "O269–N274": 1.32}, "broken_bonds_angstrom": {"Ga9–O104": 2.54, "Zn24–O255": 2.57, "Zn34–O222": 2.62, "Zn45–O118": 2.63, "Al146–O269": 2.78, "Al149–O257": 2.99, "Al168–O228": 4.07, "Al192–O269": 2.8}, "largest_move_of_a_host_atom_angstrom": {"within 5 Å": 1.99, "beyond": 0.71}, "hirshfeld_spins": {"N274": 0.55, "O269": 0.25}, "hyperfine_couplings_MHz": [{"atom": "O269", "isotope": "O-17", "isotropic": -26.5, "principal_values": [-121.6, 19.4, 22.7]}, {"atom": "N274", "isotope": "N-14", "isotropic": 23.6, "principal_values": [-10.5, -9.7, 90.8]}, {"atom": "Al146", "isotope": "Al-27", "isotropic": -30.0, "principal_values": [-30.8, -29.9, -29.3]}, {"atom": "Al192", "isotope": "Al-27", "isotropic": -28.3, "principal_values": [-30.1, -28.5, -26.2]}], "localised_orbitals": [{"eV": -0.38, "spin": "up", "filling": 1.0, "share_on_the_near_atoms": 0.64, "largest_shares": {"O269": 0.31, "N274": 0.21}}, {"eV": -0.24, "spin": "up", "filling": 1.0, "share_on_the_near_atoms": 0.78, "largest_shares": {"N274": 0.36, "O269": 0.26, "O142": 0.09}}, {"eV": -0.1, "spin": "down", "filling": 1.0, "share_on_the_near_atoms": 0.92, "largest_shares": {"O269": 0.43, "N274": 0.3}}, {"eV": 3.04, "spin": "down", "filling": 0.0, "share_on_the_near_atoms": 0.94, "largest_shares": {"N274": 0.53, "O269": 0.22}}], "included_correction_for_periodic_images_eV": 0.32, "near_atoms_angstrom": {"O228": [0.98, 0.39, 0.08], "Al192": [-0.7, 0.98, 0.08], "O261": [-1.95, -0.18, 0.5], "Al144": [1.54, -1.37, -0.06], "N274": [-0.67, 0.86, -1.78], "Al186": [-1.61, -1.81, -0.18], "O273": [0.1, -2.44, -0.05], "Al149": [1.85, 0.56, 1.62], "O255": [1.58, -1.05, -1.91], "O216": [1.66, -1.17, 1.8], "Al146": [0.94, 0.42, -2.62], "O234": [-1.1, 2.57, 0.75], "O262": [0.85, 1.71, 2.36], "O104": [-1.8, -1.81, -1.88], "O269": [-1.75, 1.07, -2.51], "Al161": [0.5, 3.23, 1.48], "O257": [1.64, 3.18, 0.2], "Zn24": [0.02, -3.08, -2.11], "O222": [3.23, -2.14, -0.03], "Zn38": [-3.09, -0.62, -2.49], "Zn48": [-1.53, 3.08, -2.78], "Zn34": [2.83, -2.33, -2.6], "O203": [1.75, -3.87, -2.05], "Al168": [4.73, -1.11, -0.39], "O247": [-1.44, -4.43, -1.82], "O237": [-0.72, -3.04, -4.11], "Al162": [3.44, -3.77, 0.82], "O215": [4.76, -1.84, -2.05], "Ga9": [-2.28, -3.85, -3.3], "O143": [2.33, -2.46, -4.72], "O77": [-3.96, -3.12, -3.42], "O258": [-2.6, -5.34, -4.29]}}, "change of HSE06's formation energy in a cell of twice the area, eV": 0.37, "higher_forms_without_the_electronic_search": {"HSE06": [{"eV_higher": 0.19, "net_spin_moment_mu_B": 1, "new_bonds_angstrom": {"Zn34–O143": 2.11, "Al146–N274": 1.94, "Al176–O236": 2.16, "Al192–N274": 1.94, "O228–N274": 1.35}, "broken_bonds_angstrom": {"Ga9–O104": 2.69, "Zn34–O222": 2.7, "Zn45–O118": 2.6, "Al149–O257": 3.19, "Al168–O228": 3.42}}], "r²SCAN": [{"eV_higher": 0.19, "net_spin_moment_mu_B": 1, "new_bonds_angstrom": {"Zn34–O143": 2.12, "Al146–N274": 1.94, "Al176–O236": 2.19, "Al192–N274": 1.96, "O228–N274": 1.38}, "broken_bonds_angstrom": {"Ga9–O104": 2.66, "Zn34–O222": 2.7, "Zn45–O118": 2.54, "Al149–O257": 3.17, "Al168–O228": 3.39}}, {"eV_higher": 0.25, "net_spin_moment_mu_B": 1, "new_bonds_angstrom": {"Zn34–O143": 2.15, "Al144–N274": 1.92, "Al176–O236": 2.2, "Al192–N274": 1.89, "O228–N274": 1.41}, "broken_bonds_angstrom": {"Ga9–O104": 2.67, "Zn34–O222": 2.63, "Zn38–O269": 2.74, "Al149–O257": 3.2, "Al168–O228": 3.27}}, {"eV_higher": 0.29, "net_spin_moment_mu_B": 1, "new_bonds_angstrom": {"Zn34–O143": 2.11, "Zn38–O77": 2.24, "O87–Al192": 1.85, "Al146–N274": 2.01, "Al149–N274": 2.02, "O228–N274": 1.46}, "broken_bonds_angstrom": {"Ga9–O104": 2.76, "Zn34–O222": 2.7, "Zn38–O269": 3.05, "Al149–O257": 2.75, "Al168–O228": 2.74}}]}}, {"charge": "+1", "formation_energy_eV": {"HSE06": 3.81, "HISS": 3.46, "r²SCAN": 4.78}, "in_HSE06": {"net_spin_moment_mu_B": 0, "atoms": [{"atom": "N274", "bonds_angstrom": {"O228": 1.489, "Al192": 1.807, "Al144": 1.934, "Al146": 1.945}, "bond_angles_degrees": [66.4, 96.1, 99.2, 99.5, 137.6, 148.3], "iao_charge": -0.75}, {"atom": "Zn34", "bonds_angstrom": {"O255": 1.912, "O203": 1.964, "O215": 2.051, "O143": 2.221}, "bond_angles_degrees": [90.4, 95.6, 97.3, 119.4, 119.8, 126.8], "iao_charge": 1.53, "iao_charge_in_the_clean_stack": 1.54}, {"atom": "O222", "bonds_angstrom": {"Al162": 1.846, "Al168": 1.847, "Al144": 1.919}, "bond_angles_degrees": [117.4, 119.0, 121.6], "iao_charge": -0.89, "iao_charge_in_the_clean_stack": -0.95}, {"atom": "Al149", "bonds_angstrom": {"O262": 1.7, "O232": 1.729, "O216": 1.739, "O228": 1.758}, "bond_angles_degrees": [93.2, 106.9, 110.4, 111.7, 113.5, 119.3], "iao_charge": 1.36, "iao_charge_in_the_clean_stack": 1.3}, {"atom": "O257", "bonds_angstrom": {"Al163": 1.703, "Al161": 1.707}, "bond_angles_degrees": [126.3], "iao_charge": -0.95, "iao_charge_in_the_clean_stack": -0.91}, {"atom": "Al168", "bonds_angstrom": {"O70": 1.765, "O252": 1.778, "O215": 1.816, "O222": 1.847}, "bond_angles_degrees": [88.6, 94.5, 110.7, 115.2, 121.2, 127.3], "iao_charge": 1.34, "iao_charge_in_the_clean_stack": 1.29}, {"atom": "O228", "bonds_angstrom": {"N274": 1.489, "Al149": 1.758, "Al144": 1.912}, "bond_angles_degrees": [68.0, 90.6, 97.1], "iao_charge": -0.54, "iao_charge_in_the_clean_stack": -0.92}], "new_bonds_angstrom": {"Zn34–O143": 2.22, "Al144–N274": 1.93, "Al146–N274": 1.94, "Al192–N274": 1.81, "O228–N274": 1.49}, "broken_bonds_angstrom": {"Zn34–O222": 2.56, "Al149–O257": 3.02, "Al168–O228": 3.09}, "largest_move_of_a_host_atom_angstrom": {"within 5 Å": 0.99, "beyond": 0.31}, "localised_orbitals": [{"eV": -0.03, "spin": "both", "filling": 1.0, "share_on_the_near_atoms": 0.9, "largest_shares": {"N274": 0.46, "O228": 0.13, "O255": 0.13}}, {"eV": 0.14, "spin": "both", "filling": 1.0, "share_on_the_near_atoms": 0.94, "largest_shares": {"N274": 0.47, "O228": 0.22}}], "included_correction_for_periodic_images_eV": 0.09, "near_atoms_angstrom": {"N274": [0.59, 0.41, -0.46], "Al192": [-1.07, 1.1, -0.24], "Al144": [1.47, -1.29, -0.18], "O228": [2.05, 0.53, -0.21], "O261": [-2.13, -0.19, 0.32], "O273": [0.07, -2.46, -0.08], "Al186": [-1.63, -1.86, -0.25], "Al146": [0.58, 0.44, -2.4], "O216": [1.53, -1.07, 1.69], "Al149": [1.98, 0.6, 1.54], "O269": [-1.24, 1.03, -2.06], "O255": [1.35, -1.21, -2.13], "O234": [-1.18, 2.6, 0.69], "O262": [0.88, 1.67, 2.28], "O104": [-1.88, -1.85, -1.95], "Al161": [0.45, 3.16, 1.4], "O257": [1.63, 3.27, 0.16], "O222": [3.18, -2.15, -0.07], "Al163": [1.32, 3.39, -1.51], "O232": [3.57, 0.76, 2.2], "Zn34": [2.84, -2.3, -2.6], "O203": [1.88, -3.91, -2.01], "Al168": [4.67, -1.1, -0.36], "O70": [4.8, 0.66, -0.21], "O252": [-4.8, -1.42, 0.49], "Al162": [3.39, -3.79, 0.74], "O215": [4.74, -1.74, -2.06], "O143": [2.33, -2.44, -4.76]}}, "change of HSE06's formation energy in a cell of twice the area, eV": -0.01, "higher_forms_without_the_electronic_search": {"HSE06": [{"eV_higher": 0.2, "net_spin_moment_mu_B": 2, "new_bonds_angstrom": {"O87–Al192": 1.99, "Al144–N274": 2.12, "Al149–N274": 2.31, "Al192–N274": 1.96}}], "r²SCAN": [{"eV_higher": 0.01, "net_spin_moment_mu_B": 2, "new_bonds_angstrom": {"O87–Al192": 2.0, "Al144–N274": 2.1, "Al149–N274": 2.3, "Al192–N274": 1.96}}, {"eV_higher": 0.19, "net_spin_moment_mu_B": 0, "new_bonds_angstrom": {"Zn34–O143": 2.18, "Al144–N274": 1.93, "Al149–N274": 2.23, "Al186–N274": 2.15, "Al192–N274": 1.88, "O216–N274": 1.58}, "broken_bonds_angstrom": {"Ga9–O104": 2.79, "Zn34–O222": 2.6, "Zn38–O269": 3.13}}, {"eV_higher": 0.27, "net_spin_moment_mu_B": 0, "new_bonds_angstrom": {"Zn34–O143": 2.26, "O87–Al192": 1.9, "Al146–N274": 1.84, "Al192–N274": 1.86, "O269–N274": 1.62}, "broken_bonds_angstrom": {"Zn34–O222": 2.49, "Al146–O269": 2.58}}, {"eV_higher": 0.31, "net_spin_moment_mu_B": 0, "new_bonds_angstrom": {"Zn34–O143": 2.15, "Al144–N274": 1.92, "Al146–N274": 1.99, "Al149–N274": 1.86, "Al186–O228": 1.92, "Al192–O228": 1.84, "O228–N274": 1.53}, "broken_bonds_angstrom": {"Ga9–O104": 2.79, "Zn34–O222": 2.66, "Zn38–O269": 2.72, "Al144–O228": 2.5, "Al149–O228": 2.51, "Al149–O257": 2.88, "Al168–O228": 5.27}}, {"eV_higher": 0.38, "net_spin_moment_mu_B": 0, "new_bonds_angstrom": {"Zn34–O143": 2.2, "Al146–N274": 2.09, "Al149–N274": 2.08, "Al161–O218": 1.93, "Al192–N274": 1.95, "O257–N274": 1.63}, "broken_bonds_angstrom": {"Al147–O218": 2.53, "Al176–O229": 2.5}}]}}, {"charge": "0", "formation_energy_eV": {"HSE06": 5.5, "HISS": 5.59, "r²SCAN": 5.45}, "in_HSE06": {"net_spin_moment_mu_B": 1, "atoms": [{"atom": "N274", "bonds_angstrom": {"Al192": 1.863, "Al144": 1.968, "Al186": 2.075}, "bond_angles_degrees": [85.8, 92.0, 166.9], "iao_charge": -0.78}, {"atom": "Ga9", "bonds_angstrom": {"O247": 1.774, "O258": 1.828, "O77": 1.865, "O237": 1.915}, "bond_angles_degrees": [95.1, 97.1, 102.4, 107.0, 118.8, 133.5], "iao_charge": 1.06, "iao_charge_in_the_clean_stack": 1.06}, {"atom": "O104", "bonds_angstrom": {"Al186": 1.771, "Zn38": 1.83, "Zn24": 2.082}, "bond_angles_degrees": [94.4, 111.5, 152.0], "iao_charge": -1.11, "iao_charge_in_the_clean_stack": -1.06}, {"atom": "Zn38", "bonds_angstrom": {"O104": 1.83, "O118": 1.913, "O102": 2.007}, "bond_angles_degrees": [87.1, 106.2, 166.7], "iao_charge": 1.51, "iao_charge_in_the_clean_stack": 1.51}, {"atom": "O269", "bonds_angstrom": {"Al192": 1.801, "Al146": 1.815, "Zn48": 1.964}, "bond_angles_degrees": [104.1, 114.9, 118.0], "iao_charge": -1.04, "iao_charge_in_the_clean_stack": -1.08}], "new_bonds_angstrom": {"Al144–N274": 1.97, "Al186–N274": 2.08, "Al192–N274": 1.86}, "broken_bonds_angstrom": {"Ga9–O104": 2.55, "Zn38–O269": 2.66}, "largest_move_of_a_host_atom_angstrom": {"within 5 Å": 0.48, "beyond": 0.2}, "hirshfeld_spins": {"N274": 0.72}, "hyperfine_couplings_MHz": [{"atom": "N274", "isotope": "N-14", "isotropic": 24.3, "principal_values": [-14.1, -13.3, 100.3]}, {"atom": "O269", "isotope": "O-17", "isotropic": -19.3, "principal_values": [-37.5, -10.3, -10.2]}, {"atom": "Al192", "isotope": "Al-27", "isotropic": -29.7, "principal_values": [-31.5, -31.1, -26.5]}, {"atom": "O216", "isotope": "O-17", "isotropic": -10.7, "principal_values": [-28.3, -1.9, -1.8]}], "localised_orbitals": [{"eV": 0.0, "spin": "up", "filling": 1.0, "share_on_the_near_atoms": 0.82, "largest_shares": {"N274": 0.43, "O273": 0.12}}, {"eV": 0.07, "spin": "down", "filling": 1.0, "share_on_the_near_atoms": 0.8, "largest_shares": {"N274": 0.29, "O216": 0.26, "O261": 0.05, "O255": 0.05}}, {"eV": 0.09, "spin": "up", "filling": 1.0, "share_on_the_near_atoms": 0.86, "largest_shares": {"N274": 0.38, "O216": 0.3, "O269": 0.07}}, {"eV": 0.32, "spin": "down", "filling": 1.0, "share_on_the_near_atoms": 0.91, "largest_shares": {"N274": 0.53, "O273": 0.1}}, {"eV": 3.66, "spin": "down", "filling": 0.0, "share_on_the_near_atoms": 0.43, "largest_shares": {"N274": 0.29}}, {"eV": 3.84, "spin": "down", "filling": 0.0, "share_on_the_near_atoms": 0.49, "largest_shares": {"N274": 0.35}}], "included_correction_for_periodic_images_eV": 0.0, "near_atoms_angstrom": {"N274": [0.0, 0.0, 0.0], "Al192": [-1.43, 1.15, -0.3], "Al144": [1.5, -1.27, -0.13], "Al186": [-1.4, -1.53, -0.12], "Al149": [2.02, 0.79, 1.13], "O216": [1.68, -0.97, 1.67], "O269": [-1.06, 1.11, -2.06], "O273": [0.19, -2.57, -0.09], "O261": [-2.62, -0.07, 0.14], "Al146": [0.54, 0.44, -2.57], "O255": [1.25, -1.12, -2.09], "O228": [2.83, 0.03, -0.29], "O262": [0.92, 1.53, 2.29], "O234": [-1.17, 2.61, 0.72], "O104": [-1.67, -1.76, -1.86], "O257": [1.65, 2.69, 0.22], "Al161": [0.43, 2.98, 1.48], "Zn24": [0.03, -2.92, -2.13], "Zn38": [-3.0, -0.66, -2.48], "Zn48": [-1.42, 2.94, -2.67], "O247": [-1.28, -4.43, -1.96], "O118": [-4.48, 0.53, -2.7], "O237": [-0.8, -3.03, -4.26], "O102": [-2.88, -0.72, -4.48], "Ga9": [-2.27, -3.79, -3.29], "O77": [-3.93, -2.93, -3.35], "O258": [-2.77, -5.31, -4.17]}}, "change of HSE06's formation energy in a cell of twice the area, eV": -0.05}, {"charge": "−1", "formation_energy_eV": {"HSE06": 7.48, "HISS": 8.0, "r²SCAN": 6.74}, "in_HSE06": {"net_spin_moment_mu_B": 0, "atoms": [{"atom": "N274", "bonds_angstrom": {"Al192": 1.807, "Al146": 1.823, "Al144": 1.967, "Al149": 1.99}, "bond_angles_degrees": [75.0, 85.3, 95.2, 111.3, 123.9, 151.5], "iao_charge": -1.16}, {"atom": "Ga9", "bonds_angstrom": {"O247": 1.777, "O258": 1.83, "O77": 1.855, "O237": 1.92}, "bond_angles_degrees": [94.7, 96.3, 104.3, 107.2, 119.5, 132.3], "iao_charge": 1.07, "iao_charge_in_the_clean_stack": 1.06}, {"atom": "O104", "bonds_angstrom": {"Al186": 1.727, "Zn38": 1.898, "Zn24": 2.045}, "bond_angles_degrees": [97.4, 112.1, 137.7], "iao_charge": -1.12, "iao_charge_in_the_clean_stack": -1.06}, {"atom": "Zn53", "bonds_angstrom": {"O78": 1.923, "O123": 1.968, "O143": 1.979, "O255": 2.074}, "bond_angles_degrees": [92.6, 98.6, 99.7, 114.1, 116.5, 124.8], "iao_charge": 1.5, "iao_charge_in_the_clean_stack": 1.5}, {"atom": "O119", "bonds_angstrom": {"Ga2": 1.778, "Zn51": 1.875, "Zn57": 1.903}, "bond_angles_degrees": [99.9, 106.6, 113.2], "iao_charge": -1.11, "iao_charge_in_the_clean_stack": -1.14}, {"atom": "Zn60", "bonds_angstrom": {"O93": 1.94, "O110": 1.951, "O79": 1.983, "O253": 2.126}, "bond_angles_degrees": [82.7, 85.4, 109.3, 110.5, 123.6, 126.6], "iao_charge": 1.47, "iao_charge_in_the_clean_stack": 1.47}, {"atom": "O80", "bonds_angstrom": {"Ga7": 1.853, "Zn37": 1.925, "Zn66": 1.947}, "bond_angles_degrees": [112.1, 114.7, 133.1], "iao_charge": -1.16, "iao_charge_in_the_clean_stack": -1.16}, {"atom": "O78", "bonds_angstrom": {"Ga8": 1.807, "Zn31": 1.886, "Zn53": 1.923}, "bond_angles_degrees": [111.4, 111.8, 135.1], "iao_charge": -1.13, "iao_charge_in_the_clean_stack": -1.03}], "new_bonds_angstrom": {"In14–O249": 2.4, "Zn53–O255": 2.07, "Zn60–O253": 2.13, "Al144–N274": 1.97, "Al146–O228": 1.87, "Al146–N274": 1.82, "Al149–N274": 1.99, "Al192–N274": 1.81}, "broken_bonds_angstrom": {"Ga9–O104": 2.53, "Zn53–O119": 3.0, "Zn60–O80": 2.72, "O78–Al146": 3.67, "Al144–O255": 2.73, "Al146–O269": 3.01, "Al149–O257": 2.45}, "largest_move_of_a_host_atom_angstrom": {"within 5 Å": 1.2, "beyond": 0.6}, "localised_orbitals": [{"eV": 0.25, "spin": "both", "filling": 1.0, "share_on_the_near_atoms": 0.83, "largest_shares": {"N274": 0.44, "O269": 0.08, "O257": 0.07}}, {"eV": 0.38, "spin": "both", "filling": 1.0, "share_on_the_near_atoms": 0.79, "largest_shares": {"N274": 0.36, "O269": 0.18}}], "included_correction_for_periodic_images_eV": 0.09, "near_atoms_angstrom": {"N274": [0.49, 0.21, -0.08], "Al192": [-1.1, 1.06, -0.22], "Al144": [1.56, -1.42, 0.19], "Al146": [1.51, 0.44, -1.58], "Al186": [-1.52, -1.7, -0.15], "O261": [-2.31, -0.11, 0.36], "Al149": [1.92, 0.73, 1.2], "O273": [0.15, -2.5, 0.0], "O269": [-1.39, 1.19, -1.93], "O216": [1.8, -1.03, 1.87], "O228": [2.85, -0.05, -0.37], "O234": [-1.11, 2.6, 0.72], "O262": [0.95, 1.63, 2.33], "O104": [-1.68, -1.73, -1.87], "O255": [1.5, -1.05, -2.52], "O257": [1.68, 2.97, 0.24], "Al161": [0.47, 3.09, 1.48], "Zn24": [0.06, -2.73, -2.28], "Zn38": [-2.61, -0.22, -2.53], "O247": [-1.28, -4.29, -1.91], "Zn53": [1.88, -0.58, -4.5], "O78": [0.15, 0.12, -4.97], "O237": [-0.8, -2.98, -4.28], "Zn31": [-1.13, -1.26, -5.13], "Ga9": [-2.25, -3.75, -3.29], "O123": [3.51, 0.5, -4.29], "Ga8": [-0.46, 1.68, -5.63], "O143": [2.22, -2.48, -4.97], "O77": [-3.94, -2.98, -3.4], "O258": [-2.74, -5.29, -4.14], "O119": [1.59, -0.52, -7.49], "Ga2": [0.47, -1.83, -7.92], "Zn57": [0.87, 1.08, -8.24], "Zn51": [3.22, -0.6, -8.41], "O253": [-0.91, 3.85, -8.98], "O93": [0.92, 5.47, -10.09], "O79": [-0.58, 2.69, -11.49], "Zn60": [-0.59, 4.6, -10.94], "Zn37": [0.91, 3.25, 11.78], "O110": [-2.2, 5.46, -11.62], "O80": [0.24, 5.03, 12.03], "Zn66": [-1.7, 5.18, 11.96], "Ga7": [1.6, -4.73, 12.2]}}, "change of HSE06's formation energy in a cell of twice the area, eV": -0.01, "higher_forms_without_the_electronic_search": {"HSE06": [{"eV_higher": 0.07, "net_spin_moment_mu_B": 0, "new_bonds_angstrom": {"In14–O249": 2.46, "Al144–N274": 1.95, "Al146–N274": 1.84, "Al149–N274": 1.98, "Al192–N274": 1.79}, "broken_bonds_angstrom": {"O78–Al146": 2.88, "Al149–O257": 2.6}}], "r²SCAN": [{"eV_higher": 0.18, "net_spin_moment_mu_B": 0, "new_bonds_angstrom": {"In14–O249": 2.36, "Al144–N274": 1.99, "Al146–O228": 1.88, "Al146–N274": 1.81, "Al149–N274": 1.94, "Al192–N274": 1.79}, "broken_bonds_angstrom": {"O78–Al146": 3.59, "Al146–O269": 3.01, "Al149–O257": 2.68}}]}}], "to_add_to_HSE06's_formation_energies_eV": {"with O from amorphous Al₂O₃ that is in equilibrium with the element Al": -5.0}, "agreement_of_the_functionals": {"formation_energies_of_one_sign": "4 of 7"}, "run_times": ["r²SCAN relaxation in our DFT code, 54 runs (273 atoms): 41 to 1,136 s each on 16 vCPUs (AMD EPYC, AMD EPYC 9755, AMD EPYC 9R45, Intel Xeon, Intel Xeon 6975P-C).", "search of the defect's forms with the learned potential PET-MAD, 2 runs (273 atoms): 155 to 244 s each on 16 vCPUs (Intel Xeon).", "r²SCAN single point with a search for lower states in our DFT code, 10 runs (273 atoms): 146 to 419 s each on 16 vCPUs (AMD EPYC, AMD EPYC 9R45, Intel Xeon).", "r²SCAN rough single points on the proposed forms in our DFT code, 5 runs (273 atoms): 57 to 167 s each on 16 vCPUs (AMD EPYC, Intel Xeon).", "relaxations with a learned potential, and not DFT, 13 runs (273 atoms): 10 to 22 s each on one shared H100.", "r²SCAN single point with a search for lower states in our DFT code (273 atoms): 14 s on one H100.", "HSE06 relaxation in our DFT code, 5 runs (273 atoms): 400 to 957 s each on 16 vCPUs (AMD EPYC, AMD EPYC 9R45, Intel Xeon, Intel Xeon 6975P-C).", "HSE06 single point with a search for lower states in our DFT code, 6 runs (273 atoms): 607 to 1,716 s each on 32 vCPUs (AMD EPYC, AMD EPYC 9755, Intel Xeon).", "HSE06 relaxation in our DFT code, 9 runs (273 to 546 atoms): 27 to 134 s each on one H100.", "HSE06 relaxation in our DFT code, 6 runs (273 atoms): 927 to 1,707 s each on 32 vCPUs (AMD EPYC 9755, Intel Xeon).", "HSE06 single point with a search for lower states in our DFT code, 10 runs (273 atoms): 39 to 233 s each on one H100.", "HISS single point with a search for lower states in our DFT code, 2 runs (273 atoms): 52 to 57 s each on one H100.", "HISS single point with a search for lower states in our DFT code, 6 runs (273 atoms): 625 to 2,104 s each on 32 vCPUs (AMD EPYC, Intel Xeon).", "TASK single point with a search for lower states in our DFT code, 2 runs (273 atoms): 15 s each on one H100.", "TASK single point with a search for lower states in our DFT code, 6 runs (273 atoms): 135 to 552 s each on 16 vCPUs (AMD EPYC, Intel Xeon).", "r²SCAN relaxation in our DFT code (273 atoms): 16 s on one H100.", "HSE06 relaxation in our DFT code (546 atoms): 30 s on one H200."]}